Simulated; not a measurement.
{"formula": "SrAlGe3", "space_group": "I4mm", "property": "orbital make-up of the electronic states", "method": {"name": "r²SCAN, with Löwdin's projections of the states", "program": "our DFT code", "known_error": "In our tests on 61 crystals, our DFT code and VASP agreed within 0.05 eV on a centre and 1 point on a share nine times in ten, but another choice of orbitals often changes a share by 10 to 60% of itself, and typically moves a centre by 0.1 eV, or by 0.3 for an early metal's d and 0.7 for a metal's p."}, "notes": ["Our DFT code projects the states on free atoms' orbitals, made orthogonal by Löwdin's method, and our own script averages over energy, so counts and shares are approximate.", "A shell's centre is the mean energy of the middle 80% of its filled states, over all its element's atoms, and its marks are the means around their 10% and 90% points. Its count includes its share of the bonds, so a formally empty shell has one too.", "Energies are from the Fermi level, and states are counted down to −17 eV. A shell may have gaps between its marks, so its centre is a mean and needn't be a level. Weight in a distant band can pull a mark far out, and the centre too.", "Densities of states are of both spins, and are converged to about 5%, except beside narrow peaks and in dips. Those at the Fermi level are averaged over about 0.1 eV, so beside a steep edge they take in its tail.", "The rest of the states lies in shells that aren't named, such as most elements' outer s, or in no orbital, as between the atoms. Most metals' empty p shells aren't projected on, so their neighbours' counts and shares take in part of that weight.", "The empty d shell of Sr is projected on for the shares, and not for the counts.", "The d shell of Sr is wide enough to take in part of the neighbours' states, so its weight at the Fermi level can be too high."], "values": {"filled_shells": {"Al 3p": {"electrons_per_atom": 2.2, "centre_eV": -4.26, "lower_mark_eV": -10.0, "upper_mark_eV": -1.1}, "Ge 4s": {"electrons_per_atom": 1.5, "centre_eV": -8.42, "lower_mark_eV": -11.5, "upper_mark_eV": -2.7}, "Ge 4p": {"electrons_per_atom": 2.9, "centre_eV": -3.29, "lower_mark_eV": -8.1, "upper_mark_eV": -0.8}}, "states_at_the_fermi_level_per_eV_per_atom": 0.28, "mean_states_per_eV_per_atom_in_ranges_from_the_fermi_level": {"−1.5 to 0 eV": 0.36, "−0.3 to 0 eV": 0.28, "0 to 0.3 eV": 0.27, "0 to 1.5 eV": 0.38}, "shares_at_the_fermi_level_percent": {"Ge 4p": 60, "Sr 4d": 12, "Ge 4s": 12, "Al 3p": 10, "the rest": 7}, "states_at_the_fermi_level_per_eV_per_atom_of_its_element": {"Sr 4d": 0.16, "Al 3p": 0.13, "Ge 4s": 0.053, "Ge 4p": 0.28}}, "structure": {"cell": {"a": 4.822, "c": 9.523}, "sites": [["Sr", "2a", 0, 0, 0], ["Al", "2a", 0, 0, 0.3622], ["Ge", "2a", 0, 0, 0.6318], ["Ge", "4b", 0, 0.5, 0.2488]], "relaxed_in": "r²SCAN", "starting_structure": "a calculated one from the Alexandria database"}, "ground_state": {"method": "r²SCAN", "program": "our DFT code", "energy_above_hull_meV_per_atom": 133, "magnetic_order": "none"}, "notes_on_the_results": {"notes": ["Within 1.5 eV of the Fermi level the density of states, per eV and atom and averaged over about 0.1 eV, is highest (0.66) at +1.40 eV. Within 1.5 eV of the Fermi level it is lowest (0.27) at +0.15 eV.", "The remaining notes are on the crystal's structure and ground state.", "The crystal's relaxation began in space group Fmm2 with 5 atoms in the primitive cell, and ended within 0.03 Å of the higher symmetry of space group I4mm."]}, "run_times": {"this_property": ["Our DFT code, r²SCAN single point with density of states, 2 runs (5 atoms, 8×8×8 k-mesh, 15×15×15 k-mesh for the density of states): 23 to 37 s each on 16 vCPUs.", "Of these, the runs added for the analysis of the shells (methods run: r²SCAN) used 9.9 vCPU-minutes.", "Of these, the runs added for the analysis of the Fermi level (methods run: r²SCAN) used 6.1 vCPU-minutes.", "A calculation may also rest on runs that weren't added for it."]}}